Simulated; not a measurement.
{"formula": "RbOsIrP2", "space_group": "I-4m2", "property": "electric field gradients and quadrupole couplings", "method": {"name": "r²SCAN", "program": "dft", "known_error": "These runs use's own PAW data, which differ from the ground state's."}, "notes": ["The gradients are for atoms at rest. Vzz is the tensor's principal value of largest size. A coupling is the size of eQVzz/h, for the isotope's tabulated quadrupole moment Q (Stone, IAEA, INDC(NDS)-0833, 2021).", "Spin–orbit coupling is left out, which can move the gradients at and beside Os and Ir. In our tests it moved some heavy elements' by next to nothing, and Bi's in Bi₂Se₃ by over half.", "We haven't compared a gradient at Os with measurement, so the known error doesn't cover it."], "caution": "Some of these results are doubtful; see the notes after them.", "values": {"sites": {"Rb": {"Vzz_1e21_V_per_m2": -4.02, "asymmetry": 0.0, "isotope": "87Rb", "quadrupole_coupling_size_MHz": 13.0, "highest_NQR_line_MHz": 6.48}, "Os": {"Vzz_1e21_V_per_m2": 18.3, "asymmetry": 0.0, "isotope": "189Os", "quadrupole_coupling_size_MHz": 380, "highest_NQR_line_MHz": 190}, "Ir": {"Vzz_1e21_V_per_m2": 24.6, "asymmetry": 0.0, "Vzz_axis": "along c", "isotope": "191Ir", "quadrupole_coupling_size_MHz": 486, "highest_NQR_line_MHz": 243}, "P": {"Vzz_1e21_V_per_m2": -4.17, "asymmetry": 0.76}}}, "structure": {"cell": {"a": 3.973, "c": 13.63}, "sites": [["Rb", "2a", 0, 0, 0], ["Os", "2c", 0, 0.5, 0.25], ["Ir", "2d", 0, 0.5, 0.75], ["P", "4e", 0, 0, 0.3398]], "relaxed_in": "r²SCAN", "starting_structure": "a calculated one from the Open Quantum Materials Database"}, "ground_state": {"method": "r²SCAN", "program": "dft", "energy_above_hull_meV_per_atom": 0, "magnetic_order": "none"}, "notes_on_the_results": {"notes": ["By Löwdin's projections in the DFT code, Ir's d orbitals hold 8.11 electrons, and dxy + dx²−y² − (dxz + dyz)/2 − dz² is −0.28, with z along the axis of Vzz. These counts move charge from anions to cations, so they compare only between sites with like neighbours, and to about 0.03 electron. A positive imbalance makes Vzz more positive, but uneven p orbitals, which aren't counted, often outweigh it.", "The gradient at Ir is less sure than the known error says.", "At Rb, Os and P, a coarser mesh of k-points may change the gradient by up to a quarter, or by 0.04 × 10²¹ V/m² where it is small."]}, "run_times": {"this_property": ["r²SCAN single point with electric field gradients (5 atoms, 3,888 k-points): 55 s on 4 vCPUs (Intel Xeon).", "r²SCAN single point with electric field gradients on a coarser k-mesh as a check (5 atoms, 1,728 k-points): 44 s on 4 vCPUs (Intel Xeon).", "r²SCAN single point (5 atoms, 800 k-points): 16 s on 4 vCPUs (Intel Xeon).", "Together these used 7.7 vCPU-minutes."]}}